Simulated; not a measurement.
{"formula": "Hf2ZrPd", "space_group": "P4/mmm", "property": "Bader charges", "method": {"name": "r²SCAN, with Bader's analysis of the density", "program": "our DFT code", "known_error": "In our tests on over 100 crystals, our DFT code's and VASP's mean charges of an element differed by 0.01 e in the median, and by about 0.3 e at most, in perchlorates, where our DFT code's match a calculation with all the electrons."}, "notes": ["A Bader charge is not an oxidation state: in a salt it's usually smaller, and in an alloy it also counts how the atoms share the space.", "Our own script averages the atoms' charges, and gives any maximum of the density on a bond between two like atoms of a non-metal or metalloid to those atoms.", "Electrons between the atoms, as in an electride, count as an atom's unless the density has a maximum there.", "The values leave out spin–orbit coupling."], "values": {"mean_charges_e": {"Hf": 0.55, "Zr": 0.47, "Pd": -1.56}, "mean_basin_volumes_Å3": {"Hf": 19.5, "Zr": 19.3, "Pd": 22.4}}, "structure": {"cell": {"a": 3.27, "c": 7.551}, "sites": [["Hf", "2g", 0, 0, 0.2757], ["Zr", "1c", 0.5, 0.5, 0], ["Pd", "1d", 0.5, 0.5, 0.5]], "relaxed_in": "r²SCAN", "starting_structure": "a calculated one from the Alexandria database"}, "ground_state": {"method": "r²SCAN", "program": "our DFT code", "energy_above_hull_meV_per_atom": 47, "magnetic_order": "none"}, "run_times": {"this_property": ["Our DFT code, r²SCAN single point with Bader charges (4 atoms, 2,700 k-points): 25 s on 4 vCPUs (AMD EPYC)."]}}